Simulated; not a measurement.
{"film": "amorphous In–Ga–Zn oxide (In:Ga:Zn = 1:4:1)", "defect": "one added H", "series": "Added H atoms in amorphous In–Ga–Zn oxide (In:Ga:Zn = 1:4:1), from site to site", "method": "Plane-wave PAW DFT in our DFT code, at the one k-point (¼, ¼, ¼) and at the film's own fixed lattice. r²SCAN found the structures, with the middle of a smooth cutoff at 330 eV in the searches and then at 540 eV. HSE06, DD-PBE0 and HISS are single points at those structures, at 510 eV. DD-PBE0 has 1/ε∞ = 0.294 of exact exchange, by the film's calculated ε∞, and HISS is a double range-separated hybrid. An even number of electrons was relaxed without spin, and then tested for a lower magnetic state in r²SCAN, but in the hybrids only at saddles with a narrow gap. \"HSE06, relaxed\" is no single point, but has each structure converged again in HSE06. At each charge DFT relaxed starting structures about the site, and for a full shell that stayed there a learned potential proposed more. The lowest form at the site was taken, which needn't be the lowest in the cell. Where hops were searched, it then settled, step by step, into any lower minimum that it reaches with its electrons kept, either over less than 0.2 eV or, if that minimum is no hop away, by a way no higher than its lowest hop. Values are for the settled form unless they say otherwise. H was searched throughout one sphere, of radius 3.5 Å about an O, so its forms lie at different places. At +1 it's a hydroxyl. At −1 it was searched as H⁻ on metal, and separately as a hydroxyl beside two electrons that metals trap within 4.2 Å of the H, and a level takes the lower of those in each method unless it says otherwise. That second search mostly began by drawing two metals together as the O between them made way. It had no learned potential, hops or settling, so how fast its form arises is unknown, and charge 0 wasn't started from it. A formation energy has the Fermi level at the conduction edge, counts O from ½O₂ and H from ½H₂ at rest, and has Kumagai and Oba's correction for a charge's images. A level (q/q′) is the Fermi level at which those charges tie. Levels are counted from the same method's conduction edge in the perfect cell, with its atoms at rest, so a negative one is in the gap and a positive one in the band. That edge is at Γ, from a 2×2×2 mesh. Electrons that spread over more than a quarter of the atoms are the band's, and give no value. Atoms' shares and charges, lengths and harmonic wavenumbers are r²SCAN's. A free energy adds the ideal gas and three modes for each atom that comes or goes, and no other change in the film's vibrations or edges. To see whether the glass itself had relaxed, each full shell's form was undone, with any missing O put back in the best of up to 25 holes. A form one hop away wasn't, and may include such a gain. It's the end of one of the lowest few hops, and others may end lower. In, Ga and Zn count as bonded to O within 2.65, 2.35 and 2.5 Å, and to H within 2.45, 2.2 and 2.25. A bond to O is broken or made if it passes that by 0.15 Å on both sides. Coordinates are in Å from the O, the vacant site, the H or the middle of two H.", "film's_making": "The film is modelled by 8 cubic, periodic and stoichiometric cells of 174 atoms, with no surface and no hydrogen of their own. A learned potential cooled each from a melt, at 10 K/ps from 1,900 to 700 K, at no pressure. r²SCAN relaxed the cells to zero pressure, though a cube keeps a shear stress of about 1 GPa, and aged them: it put a vacancy (neutral, and +2) or a proton at each O, or a hydride beside each metal atom, relaxed, undid that and relaxed again, and kept any form that was over 0.04 eV lower with no O–O or metal–metal bond. A wider search can still find lower ones. A sputtered or ALD film isn't made so, and its structure may differ.", "known_errors": "At 34 sites r²SCAN's search was repeated with twice the effort and another seed. Of their 60 forms, 49 kept their energy within 0.05 eV. Seven came out lower, by up to 0.4 eV (about 30% of r²SCAN's gap), and four higher, by up to 0.75. Forms in five compositions were relaxed again in cells eight times as large, in r²SCAN at the lower cutoff and with no new search. Some bare vacancies then gave their electrons to the band, and fell by 0.4 to 1.5 eV (30% of r²SCAN's gap or more), so the small cell can hold forms that a film wouldn't. They were all three neutral ones whose filled level lay within 0.3 eV of the conduction edge, three of 13 from there to 0.7, and seven of nine at +1 within 0.6, but none of 13 deeper forms. With electrons kept at the defect, 39 levels moved by 0.05 eV (root mean square; 4% of that gap), and 81 formation energies by 0.06, but 20 others, in which more than five atoms move over 0.5 Å, by 0.18 (15%). At the same structures, 16 r²SCAN levels differed in VASP by 0.04 eV, and 40 formation energies by 0.07 (root mean squares; 3 and 5% of the gap). From each method's conduction edge, 29 levels lay on average 0.57 eV higher in r²SCAN than in the RPA with G₀W₀'s edge, and 0.40 higher in HSE06 (19 and 14% of G₀W₀'s gap). DD-PBE0's and HISS's differed from the RPA's by 2 and 5% of it (root mean squares), though their gaps are 17% wider. Those tests were made before the hydroxyl was searched at −1. With about twice the starts its energy stayed within 0.05 eV at 17 of 24 sites, fell at six, by up to 0.3 eV (about 25% of r²SCAN's gap), and rose at one, by 0.4. A site then also starts from the whole cell's other minima, which lowered about one in eight, by a median of 0.3 eV and up to 1.2. Others may be missed by as much. In cells eight times as large, 20 forms with two electrons trapped beside one H were relaxed again too. Five of the nine whose filled level lay over r²SCAN's conduction edge or within 0.3 eV of it gave them to the band, but none of 11 deeper ones. With their electrons kept, their levels moved by 0.05 eV (root mean square; 3% of r²SCAN's gap). With the hydroxyl, 13 r²SCAN levels differed in VASP by 0.02 eV (2% of the gap), and 11 lay on average 0.57 eV over the RPA's, HSE06's 0.36 over, DD-PBE0's 0.04 under and HISS's 0.06 over (19, 12, 1 and 2% of G₀W₀'s gap). The correction for images puts its whole charge at the H, which by a model of two point charges lowers its level by about 0.02 eV.", "lab_check": "We found no measured thermodynamic level or formation energy of this defect in an amorphous film, so those and their trends with composition are unchecked. r²SCAN and HSE06 make H a shallow donor in crystalline ZnO, In₂O₃ and β-Ga₂O₃, as H or muonium is observed to be, while DD-PBE0 and HISS put its (+1/−1) level 0.3 eV under β-Ga₂O₃'s conduction edge. In dense amorphous InGaZnO₄ each method makes the lowest H⁺ stabler than the lowest H⁻ up to the conduction edge, in all eight cells, and in HSE06 no neutral atom was stable at any of 58 sites, as measured carriers and muons imply. A hydroxyl beside two trapped electrons, which was searched after that check, is stabler than the cell's lowest H⁺ at the edge in one of them in DD-PBE0 and HISS, and in none in r²SCAN or HSE06. With no bar set, H⁻'s filled level there (at the 50 or so sites where it stood out from the valence band) was on average 27% shallower in HSE06 than a measured state that grows with H but may be OH's, and 3 to 6% deeper in HISS and DD-PBE0. Five of hydrogen's harmonic wavenumbers in crystalline ZnO and In₂O₃ were 5.3% from measured ones in r²SCAN (root mean square, with the stretches' anharmonicity taken out), which just misses our bar of 5%. HSE06's gap of amorphous InGaZnO₄ is 21% under measured ones, and DD-PBE0's and HISS's are 8 to 9% over.", "cell": {"atoms": "In12 Ga48 Zn12 O102", "side_Å": 12.86, "film's_density_g/cm³": 5.53}, "site": "cell 5, site 133, an O that was chosen at random, apart from its cell's others", "cell's_gap_eV": {"r²SCAN": 1.69, "HSE06": 2.87, "DD-PBE0": 4.02, "HISS": 3.81, "HSE06, relaxed": 2.9}, "calculated_static_permittivity_in_the_correction": 11.9, "charges": [{"charge": "+1", "starting_structures": "56, of which 12 went to another place or bonding", "hydrogen_is": "a hydroxyl", "hydrogen": [{"nearest_O_Å": 0.993, "next_O_Å": 1.61, "between_those_O_Å": 2.59, "nearest_O's_metals": "Ga at 1.84 Å (5 O), Zn at 1.93 Å (4 O)", "Bader_charge_e": 0.64}], "from_the_chosen_site_Å": 2.91, "film's_change": {"furthest_move": "Zn by 0.91 Å", "move_over_0.5_Å": "1 Zn and 1 O", "bonds_broken": "2 Zn–O", "bonds_made": "2 Zn–O"}, "atoms_within_3.5_Å_xyz": "H 0.00 0.00 0.00; O -0.52 -0.63 -0.56; O 0.73 1.18 0.81; Zn -0.01 0.32 2.52; Ga -0.81 2.34 0.60; Ga -1.93 -1.75 -0.18; Zn 0.03 -1.34 -2.27; Ga 2.38 1.21 -0.10; O -0.75 2.50 -1.31; O 1.44 -1.60 1.99; O 2.99 -0.51 -0.37; Ga 2.46 -2.02 0.51; O -1.26 1.81 2.36; O 2.10 1.80 -1.84; O -3.00 -0.92 1.21; O -1.18 -3.17 0.90", "H's_wavenumbers_cm⁻¹": [3056, 1143, 788], "formation_energy_eV": {"r²SCAN": -1.08, "HSE06": -0.92, "DD-PBE0": -0.47, "HISS": -0.64, "HSE06, relaxed": -0.9}, "of_which_the_images'_correction_in_r²SCAN_eV": 0.12, "to_add_for_a_free_energy_eV": {"for its H, against 0.05 bar of H₂": {"100 °C": 0.43}}}, {"charge": "0", "searched_without": "any start from the hydroxyl beside trapped electrons, which with one electron may be a form too, and the lowest", "starting_structures": "2, of which 1 gave electrons to the conduction band", "hydrogen_is": "H on metal", "hydrogen": [{"nearest_O_Å": 2.183, "its_metals": "Zn at 2.04 Å (5 O), Ga at 2.14 Å (5 O)", "Bader_charge_e": -0.07}], "from_the_chosen_site_Å": 2.75, "film's_change": {"furthest_move": "Zn by 0.11 Å"}, "formation_energy_eV": {"r²SCAN": 2.17, "HSE06": 2.37, "DD-PBE0": 2.38, "HISS": 2.41, "HSE06, relaxed": 2.36}}, {"charge": "−1", "searched_as": "H⁻ on metal", "starting_structures": "45, of which 10 went to another place or bonding and 5 gave electrons to the conduction band", "hydrogen_is": "H on metal", "hydrogen": [{"nearest_O_Å": 2.492, "its_metals": "Ga at 1.66 Å (5 O), Zn at 1.84 Å (4 O)", "Bader_charge_e": -0.46}], "from_the_chosen_site_Å": 2.98, "film's_change": {"furthest_move": "O by 0.52 Å", "move_over_0.5_Å": "1 O", "bonds_broken": "1 Zn–O"}, "atoms_within_3.5_Å_xyz": "H 0.00 0.00 0.00; Ga -0.25 -1.37 -0.90; Zn 1.46 0.76 -0.83; O 1.79 -1.11 -1.34; O -0.43 -2.34 0.81; O 0.34 2.32 -1.03; O -0.73 -0.22 -2.52; O -2.35 1.40 -0.23; O 0.06 1.54 2.28; Ga 0.20 2.68 0.81; O -2.27 -1.47 -0.84; O 2.17 1.82 0.88; Ga -2.32 0.43 -1.80; Ga -0.89 0.11 2.95; O -2.40 -0.45 2.00; O 2.30 -1.29 1.91; Ga 0.94 -2.49 2.02; Ga -2.38 -2.15 0.97", "H's_wavenumbers_cm⁻¹": [1536, 1127, 780], "highest_filled_Kohn–Sham_level_with_over_8%_on_H,_where_near_or_over_the_valence_edge_eV": {"r²SCAN": -1.08, "HSE06": -2.02, "DD-PBE0": -3.12, "HISS": -2.84, "HSE06, relaxed": -2.06}, "formation_energy_eV": {"r²SCAN": 1.33, "HSE06": 1.16, "DD-PBE0": 0.67, "HISS": 0.78, "HSE06, relaxed": 1.13}, "of_which_the_images'_correction_in_r²SCAN_eV": 0.13, "to_add_for_a_free_energy_eV": {"for its H, against 0.05 bar of H₂": {"100 °C": 0.33, "250 °C": 0.45}}}, {"charge": "−1", "searched_as": "a hydroxyl beside two trapped electrons", "starting_structures": "96, of which 15 went to another place or bonding, 27 gave electrons to the conduction band and 8 trapped their charge elsewhere in the film", "hydrogen_is": "a hydroxyl", "hydrogen": [{"nearest_O_Å": 0.988, "next_O_Å": 1.81, "between_those_O_Å": 2.79, "nearest_O's_metals": "Ga at 1.91 Å (4 O), Ga at 1.98 Å (4 O)", "Bader_charge_e": 0.62}], "trapped_electrons": {"of_the_highest_filled_level": "In with 3 O has 34% (and gains 0.92 e), Ga with 4 O has 9% (and gains 0.21 e)", "closest_of_those_metals": "In–Ga at 2.72 Å, against 3.03 in the perfect film"}, "from_the_chosen_site_Å": 3.17, "film's_change": {"furthest_move": "O by 2.00 Å", "move_over_0.5_Å": "6 O and 2 Zn", "bonds_broken": "3 In–O, 2 Ga–O and 4 Zn–O", "bonds_made": "1 In–O and 3 Zn–O"}, "atoms_within_3.5_Å_xyz": "H 0.00 0.00 0.00; O 0.36 0.82 0.41; O -0.76 -1.34 -0.95; Ga -0.06 1.08 2.25; Ga 0.52 2.35 -0.84; O -2.43 -0.02 1.18; O 1.45 -2.28 0.26; Ga -2.52 -0.94 -0.42; O 1.63 -0.46 -2.33; Ga -0.38 -2.84 0.31; Zn 1.54 -1.40 2.01; In -0.38 -0.37 -2.86; O -0.12 -0.61 2.91; O -2.63 0.82 -1.15; O -0.11 1.76 -2.66; O -1.19 2.98 -0.20; Ga -2.61 1.83 0.48; Ga 2.00 -2.04 -1.53; O 3.42 0.04 -0.16; O 2.33 0.31 2.52", "H's_wavenumbers_cm⁻¹": [3253, 1187, 759], "trapped_electrons'_Kohn–Sham_level_eV": {"r²SCAN": -0.7, "HSE06": -1.3, "DD-PBE0": -2.29, "HISS": -1.83, "HSE06, relaxed": -1.32}, "formation_energy_eV": {"r²SCAN": 0.75, "HSE06": 0.47, "DD-PBE0": 0.02, "HISS": 0.23, "HSE06, relaxed": 0.44}, "of_which_the_images'_correction_in_r²SCAN_eV": 0.12, "relaxed_at_+1,_in_r²SCAN_at_the_lower_cutoff": {"over_the_form_given_at_+1_eV": 0.56, "film's_furthest_atom_from_its_first_place_Å": 1.92}}], "level_(+1/−1)_from_the_conduction_edge_eV": {"r²SCAN": 0.92, "HSE06": 0.7, "DD-PBE0": 0.24, "HISS": 0.43, "HSE06, relaxed": 0.67}, "that_level_with_each_form_at_−1_eV": {"searched as H⁻ on metal": {"r²SCAN": 1.21, "HSE06": 1.04, "DD-PBE0": 0.57, "HISS": 0.71, "HSE06, relaxed": 1.01}, "searched as a hydroxyl beside two trapped electrons": {"r²SCAN": 0.92, "HSE06": 0.7, "DD-PBE0": 0.24, "HISS": 0.43, "HSE06, relaxed": 0.67}}, "stable_charge_at_the_conduction_edge,_before_any_hop": {"r²SCAN": "+1", "HSE06": "+1", "DD-PBE0": "+1", "HISS": "+1", "HSE06, relaxed": "+1"}, "those_methods_agree_on_it": true, "notes": ["In the second form at −1, the film doesn't go back once the defect is undone, but in r²SCAN stays 0.36 eV over where it began."], "note_on_the_runs": "A run of rough relaxations has up to four, with the time of all and the steps of the longest.", "run_times": ["rough r²SCAN relaxations of a search, in our DFT code, 59 runs (174 to 175 atoms): 72 to 2,093 s each on 4 vCPUs (AMD EPYC, Intel Xeon).", "relaxations with a learned potential, and not DFT, 2 runs (175 atoms): 5 s each on one shared H100.", "r²SCAN relaxation and single point, in our DFT code, 6 runs (174 to 175 atoms): 172 to 364 s each on 8 vCPUs (AMD EPYC, Intel Xeon).", "single points in HSE06, DD-PBE0, HISS, with the search for lower states, in our DFT code, 5 runs (174 to 175 atoms): 41 to 81 s each on one H100.", "HSE06 relaxation and single point, in our DFT code, 5 runs (174 to 175 atoms): 23 to 41 s each on one H100.", "r²SCAN force constants by finite differences, in our DFT code, 3 runs (175 atoms): 506 to 760 s each on 8 vCPUs (Intel Xeon).", "the molecule H₂ in each method, in our DFT code (2 atoms): 68 s on one H200.", "single points in r²SCAN, HSE06, DD-PBE0, HISS, with the search for lower states, in our DFT code (174 atoms): 129 s on one H100.", "single points in HSE06, with the search for lower states, in our DFT code (174 atoms): 39 s on one H100."]}